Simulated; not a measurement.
{"subject": "Segregation of Mg in place of Co to the coincidence interface of Si-terminated CoSi2(111) with N-terminated WC-type TaN(0001)", "series": ["Guests in place of Co at the coincidence interface of Si-terminated CoSi2(111) with N-terminated WC-type TaN(0001), in which the guest changes", "Mg in place of Co at the interfaces of CoSi2 (fluorite), in which the other material or the faces that meet changes"], "method": "Plane-wave PAW r²SCAN, at a cutoff of 510 eV, with no spin–orbit coupling, zero-point energy or entropy. The periodic cell has 189 sites and one guest for every 0.86 nm² of the interface, 9.9 Å from its images. Its size is fixed, and its second interface, whose atoms are held, is 15.2 Å away across the CoSi2. The learned potential PET-MAD proposed forms at the interface from 63 starts. r²SCAN relaxed 7 of those forms, mostly the likeliest to be lowest. The perfect crystal, in a cell of 96 sites, was searched likewise. Throughout, the perfect crystal included, the guest replaces one Co atom. It may prefer another sort of site, which isn't compared here. A guest beside a vacancy wasn't tried, and a large one may lie lower there. Nor was it tried on the sites of the TaN or inside that, where it may lie lower. Relaxations ran to 0.015 eV/Å, looser than the program's default, on 4 k-points with a Gaussian smearing of 0.25 eV. Each energy is a single point on 28 k-points, at a smearing of 0.15 eV, with a search for lower electronic states, extrapolated to no smearing. In those the program solves a few k-points and interpolates to the rest, which isn't its default, and the search's trials take a coarser mesh. The other cells' meshes are about as dense. The other methods are such single points on r²SCAN's lowest structures, scaled to their own volume of CoSi2: PBEsol (480 eV, lengths × 0.9993) and RPBE (480 eV, lengths × 1.0144). Neighbours are an element's atoms up to 1.25 times as far as its nearest. A segregation energy is a form's energy less that of the guest's lowest form in the perfect crystal, so a negative one means that the interface binds it. Whether the guest would dissolve or precipitate isn't tested.", "known_errors": "In our tests on 6 cases at interfaces, twice the area moved the lowest segregation energy by 0.04 eV on average (8% of the mean size, and at most 0.11 eV), and the change in the work of separation by 0.07 eV on average (8% of the mean size, and at most 0.18 eV). Harder searches on other potentials found a form over 0.05 eV lower, in the bulk or at the interface, in none of 20 random cases, and on the faces in 4 of 20. None of those tests had a compound wire or SiO2. ", "lab_check": "Too few measurements could be compared to pass or fail our segregation energies at interfaces. Against the only one, a loosely measured enthalpy at Al's interface with Al₂O₃, r²SCAN bound the guest too weakly, by 57% of the measured size.", "clean_interface": {"method": "r²SCAN", "surface_cells_of_wire_and_partner": [7, 12], "angle_between_their_shortest_lattice_vectors_deg": 10.9, "wire_strain_percent": 0, "partner_principal_strains_percent": [-2.2, -2.2], "wire_thickness_A": 15.2, "partner_thickness_A": 9.9, "wire_atoms_in_a_full_layer": 21, "wire_atoms_added_at_the_interface": 0, "wires_outer_layers": [{"atoms": 21, "spacing_from_the_partners_first_layer_A": 2.14}], "pairs_across_the_interface": {"Co-N": {"shortest_A": 2.03, "within_2.36_A": {"pairs_per_nm2": 7.0, "mean_A": 2.12}}, "Co-Ta": {"shortest_A": 3.08, "within_3.55_A": {"pairs_per_nm2": 3.5, "mean_A": 3.29}}, "Si-N": {"shortest_A": 1.7, "within_2.18_A": {"pairs_per_nm2": 14.0, "mean_A": 1.8}}, "Si-Ta": {"shortest_A": 2.53, "within_3.37_A": {"pairs_per_nm2": 12.8, "mean_A": 3.0}}}, "a_layer_of_the_wire": "It has 3 planes, over which its values are means. The outermost plane is 1.38 Å from the partner's first layer.", "work_of_parting_one_layer_within_the_wire_J_m2": 3.07, "found_by": "learned potentials' searches over translations and the number of the wire's formula units, with the lowest forms relaxed in r²SCAN. The orientation and termination were chosen, and the interface was kept sharp."}, "doubts": ["Some of these results are doubtful; see the notes after them."], "in_the_perfect_crystal": [{"form": "off its site, with one Co site left empty 2.6 Å away", "r²SCAN": {"site_without_the_guest": {"neighbours": "8 Si at a mean 2.30 Å", "Voronoi_volume_A3": 10.6}, "guest_off_that_site_A": 2.64, "guest_to_neighbours_A": {"Si": [2.48, 2.48, 2.48, 2.48, 2.48, 2.49, 2.49, 2.49], "Co": [2.59, 2.59, 2.59, 2.6, 2.63]}, "guest_Voronoi_volume_A3": 11.3, "largest_move_of_the_host_A": 0.2, "guest_Bader_charge_e": 1.63}}], "at_the_interface": [{"form": "in place of Co, 0.5 Å from the plane", "such_places_per_nm2": 1.17, "r²SCAN": {"site_without_the_guest": {"neighbours": "7 Si at a mean 2.28 Å and 4 Co at a mean 3.48 Å", "Voronoi_volume_A3": 11.5}, "guest_off_that_site_A": 1.48, "guest_to_neighbours_A": {"N": [2.0, 2.08, 2.25], "Si": [2.65, 2.7, 2.87, 2.87, 2.9, 3.13, 3.21]}, "guest_Voronoi_volume_A3": 13.5, "largest_move_of_the_host_A": 1.78, "guest_Bader_charge_e": 1.67, "segregation_energy_eV": -3.53}}, {"form": "in place of Co, 0.5 Å from the plane", "such_places_per_nm2": 1.17, "r²SCAN": {"site_without_the_guest": {"neighbours": "2 N at a mean 2.17 Å and 6 Si at a mean 2.40 Å", "Voronoi_volume_A3": 10.7}, "guest_off_that_site_A": 0.77, "guest_to_neighbours_A": {"N": [1.99, 2.08, 2.28], "Si": [2.62, 2.72, 2.87, 2.87, 2.9, 3.1, 3.18]}, "guest_Voronoi_volume_A3": 13.4, "largest_move_of_the_host_A": 1.25, "guest_Bader_charge_e": 1.67, "segregation_energy_eV": -3.44}}, {"form": "in place of Co, 0.7 Å from the plane (the roomiest site)", "such_places_per_nm2": 1.17, "r²SCAN": {"site_without_the_guest": {"neighbours": "7 Si at a mean 2.28 Å", "Voronoi_volume_A3": 11.6}, "guest_off_that_site_A": 1.47, "guest_to_neighbours_A": {"N": [2.04, 2.09], "Si": [2.52, 2.63, 2.7, 2.88, 2.9, 3.1]}, "guest_Voronoi_volume_A3": 13.9, "largest_move_of_the_host_A": 1.14, "guest_Bader_charge_e": 1.65, "segregation_energy_eV": -3.16}}, {"form": "in place of Co, 0.8 Å from the plane", "such_places_per_nm2": 1.17, "r²SCAN": {"site_without_the_guest": {"neighbours": "1 N at a mean 2.19 Å and 7 Si at a mean 2.32 Å", "Voronoi_volume_A3": 10.8}, "guest_off_that_site_A": 1.06, "guest_to_neighbours_A": {"N": [2.03, 2.12], "Si": [2.6, 2.65, 2.67, 2.78, 2.9, 3.13, 3.16]}, "guest_Voronoi_volume_A3": 13.9, "largest_move_of_the_host_A": 1.31, "guest_Bader_charge_e": 1.66, "segregation_energy_eV": -3.07}}, {"form": "in place of Co, 0.6 Å from the plane", "such_places_per_nm2": 1.17, "r²SCAN": {"site_without_the_guest": {"neighbours": "2 N at a mean 2.29 Å and 7 Si at a mean 2.40 Å", "Voronoi_volume_A3": 10.8}, "guest_off_that_site_A": 0.76, "guest_to_neighbours_A": {"N": [2.01, 2.09, 2.25], "Si": [2.54, 2.57, 2.69, 2.88, 2.92, 3.0]}, "guest_Voronoi_volume_A3": 12.8, "largest_move_of_the_host_A": 0.59, "guest_Bader_charge_e": 1.66, "segregation_energy_eV": -3.02}}, {"form": "off its site, 0.5 Å from the plane, with one Co site (the tightest) left empty 1.6 Å away", "such_places_per_nm2": 1.17, "r²SCAN": {"site_without_the_guest": {"neighbours": "1 N at a mean 2.03 Å and 7 Si at a mean 2.30 Å", "Voronoi_volume_A3": 10.2}, "guest_off_that_site_A": 1.62, "guest_to_neighbours_A": {"N": [1.94, 2.06, 2.22], "Si": [2.36, 2.48, 2.7], "Co": [2.58]}, "guest_Voronoi_volume_A3": 12.5, "largest_move_of_the_host_A": 0.75, "guest_Bader_charge_e": 1.66, "segregation_energy_eV": -1.66}}], "lowest_form": {"segregation_energy_eV": {"r²SCAN": -3.53, "PBEsol": -3.29, "RPBE": -3.3}, "agreement": "The methods agree on the sign. In r²SCAN, PBEsol and RPBE the interface binds the guest. They span 0.24 eV, or 7% of the largest."}, "cohesion": {"method": "The cell is parted between its two materials by 13 Å of vacuum, with a dipole correction, and relaxed. The change in the work of separation is the guest's energy on the faces less that in its lowest form at the interface (Rice and Wang's measure), so a positive one strengthens it and a negative one embrittles it. This is ideal brittle parting, with no plasticity, and it matters only as far as the guest gathers there. r²SCAN relaxed 3 of the potential's forms on the faces. The two materials stay joined at the cell's second interface.", "lab_check": "This sort missed its lab check, of the sign of a guest's effect on adhesion. With the guest in the lowest form that counted on either face, r²SCAN (in some cases r²SCAN+rVV10) had the right sign in 12 of 13 cases where it lowers a measured adhesion, and in 6 of 11 where it raises one (3 of 11 before we found values on oxides' faces unsound, and stopped counting them). With the guest kept on the wire's face those were 9 of 13 and 9 of 11. Most of the measurements are loose, and a bare face can be far more reactive than a real one.", "doubts": ["Some of these results are doubtful; see the notes after them."], "with_the_guest_on_the_face_of_the_wire": {"form": "1.3 Å beyond the outermost plane of the face of CoSi2, with one Co site left empty 2.9 Å away", "r²SCAN": {"site_without_the_guest": {"neighbours": "7 Si at a mean 2.28 Å"}, "guest_off_that_site_A": 2.94, "guest_to_neighbours_A": {"Si": [2.61, 2.61, 2.63, 2.81], "Co": [2.8, 2.8]}, "largest_move_of_the_host_A": 0.16, "guest_Bader_charge_e": 1.5, "change_in_work_function_eV": -1.04, "segregation_energy_eV": -2.94}, "change_in_work_of_separation_eV_per_guest": {"r²SCAN": 0.59, "PBEsol": 0.49, "RPBE": 0.71}, "at_this_coverage": {"r²SCAN": {"J_m2": 0.11, "percent_of_the_clean_work": 3.5}}, "agreement": "The methods agree on the sign. In r²SCAN, PBEsol and RPBE it raises the work of this parting, which isn't the easiest. They span 0.22 eV, or 31% of the largest."}, "with_the_guest_on_the_face_of_the_other_material": {"form": "1.3 Å beyond the outermost plane of the face of TaN, with one Co site left empty on the other face", "r²SCAN": {"site_without_the_guest": {"neighbours": "7 Si at a mean 2.29 Å"}, "guest_to_neighbours_A": {"N": [2.0, 2.0, 2.0]}, "largest_move_of_the_host_A": 0.13, "guest_Bader_charge_e": 1.72, "change_in_work_function_eV": -2.09, "segregation_energy_eV": -4.58}, "change_in_work_of_separation_eV_per_guest": {"r²SCAN": -1.05, "PBEsol": -1.03, "RPBE": -0.56}, "at_this_coverage": {"r²SCAN": {"J_m2": -0.2, "percent_of_the_clean_work": -6.3}}, "agreement": "The methods agree on the sign. In r²SCAN, PBEsol and RPBE it lowers the work of separation of the interface. They span 0.49 eV, or 47% of the largest."}, "notes_on_the_results": {"doubts": ["The clean CoSi2 parts more easily within itself, so this isn't where the joint would break, and its own atoms may also gain by staying on the other face.", "So its faces are metastable, and the value of a guest that disturbs them is unsure by up to about 1.6 eV."]}}, "structure": {"about": "The lowest form at the interface, relaxed in r²SCAN, in Å, from the guest outwards. The interface is normal to z.", "cell": [[9.396, 3.255, 0.0], [-7.517, 6.51, 0.0], [-0.775, 0.227, 25.058]], "atoms": "Mg 0.00 0.00 0.00; N -0.16 -1.41 1.41; N -1.01 1.33 1.23; N 1.72 0.64 1.31; Si 1.34 1.53 -1.69; Si -0.30 -2.08 -1.69; Si 2.81 -0.34 0.42; Si -2.75 -0.72 -0.42; Si -0.71 2.79 0.32; Ta -1.41 -0.35 2.58; Si -2.24 1.37 -1.72; Ta 1.39 -0.93 2.66; Si -0.24 0.22 -3.19; Ta 0.53 1.79 2.62; N -2.97 -0.87 1.27; Co 1.57 -2.98 -0.55; N 2.60 -1.91 1.17; Co 3.22 0.39 -1.54; N 0.75 3.39 1.18; Co -2.30 -2.90 -1.00; Co 1.25 3.57 -0.80; Ta -0.47 -3.02 2.59; Si -0.60 -4.08 0.00; Ta -2.35 2.33 2.58; Si 3.31 -1.92 -1.77; Si 3.38 2.53 -0.46; N -1.95 -3.62 1.12; N 0.71 -4.07 1.18; N -0.16 -1.44 4.09; N -1.07 1.26 4.05; Co -0.22 -1.95 -3.92; Ta 3.32 1.24 2.59; Co -2.32 3.67 -0.91; Co 1.69 1.28 -3.90; N -1.95 3.86 1.15; N -3.90 1.82 1.28; N 1.76 0.70 4.08; Co -4.36 0.34 -1.56; N 4.52 0.01 1.13; Si -4.09 2.23 -0.38; Si 1.60 -3.06 -3.16; Co -2.05 1.32 -4.00; Ta -3.27 -2.55 2.51; Ta -4.25 0.18 2.53; Si -2.16 -3.02 -3.30; Ta 2.33 -3.60 2.52; Si 1.54 3.51 -3.18; Si -4.17 -1.89 -2.01; N -2.97 -0.92 4.02; Si 1.59 -0.88 -4.82; Si 3.63 0.17 -3.66; Si 5.12 -0.53 -0.51; Ta 4.27 -1.53 2.55; Si -2.18 3.50 -3.23; N 2.68 -2.02 4.05; Si -2.03 -0.86 -4.86; N 0.81 3.44 4.01; Si -3.92 0.14 -3.64; Si -0.20 2.39 -4.80; Ta -1.41 -0.37 5.49; Co 3.44 -2.03 -4.05; Ta 1.43 -0.92 5.51; Ta 0.49 1.80 5.46; N -2.03 -3.61 4.02; N 0.79 -4.17 4.02; N -3.92 1.80 4.01; N -5.80 -0.46 1.24; N 4.57 0.15 4.02; Co -3.94 -1.99 -4.28; Si -0.24 -4.13 -4.75; Ta -0.46 -3.08 5.48; Ta -2.34 2.34 5.46; Si 3.49 2.41 -4.86; Ta 3.31 1.25 5.48; Si -0.25 -1.96 -6.30; Si -6.26 1.48 -1.57; Si 1.62 1.31 -6.29; Si -4.00 2.36 -4.81; Si -2.11 1.29 -6.33; Ta -3.28 -2.54 5.46; Ta -4.22 0.16 5.46; N -5.79 -0.38 4.01; Ta 4.25 -1.46 5.47; N -0.14 -1.44 6.93; N -1.09 1.26 6.88; Co -5.88 1.27 -3.83; N 1.75 0.69 6.90; N 5.50 -2.55 4.02; Co 1.60 -0.86 -7.08; Si 5.39 -0.98 -4.86; Co -0.23 2.38 -7.09; Co -2.12 -0.86 -7.14; Ta -7.04 0.71 2.50; Si 3.48 -1.99 -6.36; Si 7.08 -1.82 -1.78; N -2.97 -0.90 6.92; N 2.70 -2.01 6.91; N 0.81 3.43 6.85; Ta 7.07 -1.97 2.52; Si -4.03 -1.95 -6.50; Si -0.25 0.23 -7.90; N -2.01 -3.61 6.89; Ta -5.16 2.87 5.45; N -3.91 1.78 6.89; Co -0.25 -4.13 -7.04; N -2.01 3.96 6.87; Co 3.47 2.43 -7.12; N 4.57 0.15 6.92; Co -4.03 2.33 -7.08; Ta 0.50 1.77 8.30; Co 7.25 -1.96 -4.02; Ta -1.38 -0.32 8.41; Si 3.47 0.22 -7.82; Si 1.62 -3.04 -7.83; Ta 1.45 -0.94 8.40; Si -2.12 -3.07 -7.83; Si -5.91 1.30 -6.25; Si 1.60 3.49 -7.90; Si -2.15 3.42 -7.84; Si -4.02 0.20 -7.94; Ta -7.03 0.71 5.45; Co 5.36 -0.90 -7.11; Ta -0.40 -3.06 8.40; Ta -2.36 2.35 8.35; N -5.79 -0.38 6.91; Ta 3.29 1.21 8.40; Ta 7.07 -1.99 5.43; Ta -3.26 -2.53 8.39; Ta -4.25 0.17 8.40; Ta -0.43 4.54 8.28; Si 1.57 -0.87 -9.37; Ta 4.28 -1.50 8.40; Si -2.11 -0.85 -9.41; Si -0.27 2.40 -9.39; N -1.09 1.38 9.67; Si 7.26 -1.97 -6.33; N -0.14 -1.40 9.80; N -6.72 2.33 6.90; N 1.63 0.69 9.76; N -2.97 -0.90 9.66; N 0.72 3.39 9.56; Ta -5.15 2.87 8.32; Si -0.24 -4.13 -9.35; Co -0.27 0.25 -10.23; Si 3.44 2.43 -9.40; N 2.71 -2.08 9.77; N -1.96 -3.64 9.62; Si -4.05 2.34 -9.38; Co 3.44 0.21 -10.09; N -3.90 1.83 9.75; N -1.86 3.97 9.72; N 4.58 0.14 9.65; Co 1.63 -3.05 -10.13; Co -2.12 -3.08 -10.11; Si 5.36 -0.94 -9.35; Co -2.19 3.43 -10.13; Co 1.58 3.51 -10.24; Si -0.66 2.86 10.55; Ta -7.06 0.71 8.39; Si 0.90 -0.52 10.98; Si -0.25 -1.94 -10.90; Co -4.03 0.19 -10.31; Si 1.61 1.34 -10.97; N -5.84 -0.44 9.66; Si -2.12 1.30 -11.02; Si 3.47 -1.93 -10.91; Si -2.95 -0.64 11.35; Si 5.35 1.21 -10.54; Si -1.33 -3.82 11.20; Co 1.01 1.60 11.80; Si 2.94 2.72 11.27; N -6.65 2.33 9.73; Co -0.97 -1.70 11.90; Co -2.96 1.67 11.61; Co 2.75 -1.66 11.76; Si 4.57 -0.24 11.32; Si -4.98 2.80 10.83; Si -0.24 0.33 -12.52; Si -5.95 1.35 -11.01; Si 1.66 -2.91 -12.37; Si 3.51 0.25 -12.33; Si -2.13 -3.01 -12.36; Si -2.28 3.45 -12.34; Si 1.55 3.55 -12.53; Si 7.19 -1.98 -10.96; Co -4.75 -1.48 12.41; Co 6.18 -1.81 11.80; Si -4.83 0.78 12.52; Co -6.81 1.78 11.67"}, "notes_on_the_results": {"doubts": ["A form that counts at the interface moves three or more of the host's atoms by over 0.6 Å in this narrow cell, so its energy may depend on the coverage. "]}, "run_times": ["relaxations with the learned potential PET-MAD, which propose the guest's sites, 3 runs (96 to 189 atoms): 124 to 650 s each on 16 vCPUs (AMD EPYC, Intel Xeon).", "r²SCAN relaxation, 18 runs (96 to 189 atoms): 69 to 1,961 s each on 8 vCPUs (AMD EPYC, AMD EPYC 9755, Intel Xeon).", "r²SCAN single point, with a search for lower electronic states, in the DFT code, 2 runs (96 atoms): 477 to 518 s each on 8 vCPUs (AMD EPYC).", "PBEsol stresses of the perfect crystal, for its lattice, in the DFT code (3 atoms): 6 s on 16 vCPUs (AMD EPYC).", "PBEsol single point, with a search for lower electronic states, in the DFT code, 2 runs (96 atoms): 223 to 275 s each on 8 vCPUs (AMD EPYC, Intel Xeon).", "RPBE stresses of the perfect crystal, for its lattice, in the DFT code (3 atoms): 6 s on 16 vCPUs (AMD EPYC).", "RPBE single point, with a search for lower electronic states, in the DFT code, 2 runs (96 atoms): 225 to 347 s each on 8 vCPUs (AMD EPYC, AMD EPYC 9755).", "r²SCAN single point, with a search for lower electronic states, in the DFT code (189 atoms): 3,521 s on 16 vCPUs (Intel Xeon).", "r²SCAN single point, with a search for lower electronic states, in the DFT code, 8 runs (189 atoms): 72 to 264 s each on one H100.", "PBEsol single point, with a search for lower electronic states, in the DFT code, 3 runs (189 atoms): 28 to 51 s each on one H100.", "PBEsol single point, with a search for lower electronic states, in the DFT code, 2 runs (189 atoms): 30 to 63 s each on one H200.", "RPBE single point, with a search for lower electronic states, in the DFT code, 3 runs (189 atoms): 30 to 100 s each on one H100.", "RPBE single point, with a search for lower electronic states, in the DFT code, 2 runs (189 atoms): 41 to 115 s each on one H200.", "r²SCAN relaxation (189 atoms): 17 s on one H200.", "r²SCAN relaxation, 4 runs (189 atoms): 14 to 26 s each on one H100.", "r²SCAN single point, with a search for lower electronic states, in the DFT code (189 atoms): 285 s on one H200."]}